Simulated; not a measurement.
{"film": "amorphous In–Ga–Sn–Zn oxide (In:Ga:Sn:Zn = 2:1:1:2)", "defect": "one added H", "series": "Added H atoms in amorphous In–Ga–Sn–Zn oxide (In:Ga:Sn:Zn = 2:1:1:2), from site to site", "method": "Plane-wave PAW DFT in our DFT code, at the one k-point (¼, ¼, ¼) and at the film's own fixed lattice. r²SCAN found the structures, with the middle of a smooth cutoff at 330 eV in the searches and then at 540 eV. HSE06, DD-PBE0 and HISS are single points at those structures, at 510 eV. DD-PBE0 has 1/ε∞ = 0.259 of exact exchange, by the film's calculated ε∞, and HISS is a double range-separated hybrid. An even number of electrons was relaxed without spin, and then tested for a lower magnetic state in r²SCAN, but in the hybrids only at saddles with a narrow gap. \"HSE06, relaxed\" is no single point, but has each structure converged again in HSE06. At each charge DFT relaxed starting structures about the site, and for a full shell that stayed there a learned potential proposed more. The lowest form at the site was taken, which needn't be the lowest in the cell. Where hops were searched, it then settled, step by step, into any lower minimum that it reaches with its electrons kept, either over less than 0.2 eV or, if that minimum is no hop away, by a way no higher than its lowest hop. Values are for the settled form unless they say otherwise. H was searched throughout one sphere, of radius 3.5 Å about an O, so its forms lie at different places. At +1 it's a hydroxyl. At −1 it was searched as H⁻ on metal, and separately as a hydroxyl beside two electrons that metals trap within 4.2 Å of the H, and a level takes the lower of those in each method unless it says otherwise. That second search mostly began by drawing two metals together as the O between them made way, or by making room for a lone pair on any Sn, Sb or Ge. It had no learned potential, hops or settling, so how fast its form arises is unknown, and charge 0 wasn't started from it. A hop moves an O or H by over 1.5 Å to another site, or changes what an H is bonded to. It keeps any trapped electrons at every minimum and saddle on its way, and in r²SCAN has a barrier back of at least 0.15 eV. Its barrier is r²SCAN's highest saddle over the start, with no zero-point energy or correction for images. Where it has several, those within 0.1 eV of that one were tested too, and some lower ones, as where its prefactor is large. Its rate adds the waiting time over any of them that lengthens the wait by a quarter or more in some method. An untested one may still be the slowest. A rate is along that one way, and counts no time in any minimum but the start. A hop's end may fall further. A single hop may be undone, so these aren't the activation energies of diffusion. Climbing-image nudged elastic bands (NEBs) ran towards the likeliest neighbouring minima. A saddle was sought at each hump, and any that converged was relaxed down both sides, until saddles, or NEBs with no hump, joined the two ends, or a few rounds had run. The lowest hops found are given, with each sort of end in turn. Rates are from harmonic transition-state theory with quantum modes and no thermal expansion, times Skodje and Truhlar's tunnelling factor for a parabolic barrier. A prefactor is one saddle's rate divided by exp(−barrier/kT), so it includes the zero-point energy, which the barrier leaves out. Every method's rate has r²SCAN's prefactor, in which any other mode within 15 cm⁻¹ of zero counts as 15. The modes are the whole cell's, at the lower cutoff. Structures and charges are r²SCAN's. A metal counts as bonded to O and to H within 2.65 and 2.45 Å for In, 2.35 and 2.2 Å for Ga, 2.6 and 2.35 Å for Sn and 2.5 and 2.25 Å for Zn. A bond to O is broken or made if it passes that by 0.15 Å on both sides. Coordinates are in Å from the O, the vacant site, the H or the middle of two H.", "film's_making": "The film is modelled by 6 cubic and periodic cells of 145 atoms, with no surface and no hydrogen of their own. They're fully oxidised (In at +3, Ga at +3, Sn at +4, Zn at +2), so no cation dopes them, and they have no carriers. A learned potential cooled each from a melt, at 30 K/ps from 1,900 to 700 K, at no pressure. Its cations began mixed at random, and cells so small can't show whether they would separate. 1 more of this film's cells was dropped for beginning to crystallise. r²SCAN relaxed the cells to zero pressure, though a cube keeps a shear stress, mostly of 1 to 2 GPa, and aged them: it put a vacancy (neutral, and +2) or a proton at each O, or a hydride beside each metal atom, relaxed, undid that and relaxed again, and kept forms that were over 0.04 eV lower with no O–O or metal–metal bond. A wider search can still find lower ones. A sputtered or ALD film isn't made so, and its structure may differ.", "known_errors": "A random sample of defects was repeated, across some tens of amorphous oxides of In or Sn with various other cations. At the same structures, 55 r²SCAN barriers differed in VASP by 0.04 eV (root mean square; 5% of their mean). Against the RPA at the same structures, 227 barriers differed by 14% of their mean in r²SCAN, 8% in HSE06, 7% in DD-PBE0 and 18% in HISS (root mean squares). On average r²SCAN's were 7% lower, and HISS's 7% higher. The following tests are of the same methods in amorphous In–Ga–Zn oxides, and not in this film. At 34 sites r²SCAN's search was repeated with twice the effort and another seed. Of their 50 lowest barriers, 37 stayed within 0.05 eV. The rest moved by a median of 24%, and three several-fold, mostly as the defect began in another form. At the full cutoff and with opposite finite differences, 12 hops' r²SCAN prefactors moved by 0.08 of a decade (root mean square; 20%), but the harmonic approximation itself wasn't tested. Converged again in cells eight times as large, in r²SCAN at the lower cutoff, 61 barriers moved by 0.10 eV (root mean square; 12% of their mean), and most where the defect rearranges the film widely. Nine more had saddles whose filled level lay over r²SCAN's conduction edge or within 0.3 eV of it, and at least four of those ionised. Even with their electrons kept at the defect, the nine fell by 25% on average (17% in HSE06 at those structures), and two by over 75%. ", "lab_check": "Nothing that this method gives for defects in this film has been checked against measurements. Against six measured amorphous oxides with Sn or Mg, HSE06's gaps were on average 31% too narrow, and HISS's and DD-PBE0's 12 and 15% off (root mean squares). What follows is of the same method in oxides of In, Ga and Zn alone. We found no measurement of single hops in a film, or of H⁻'s, so only H⁺'s long-range diffusion was tested. For H⁺ in crystalline In₂O₃, HSE06's diffusivity at 450 °C was 6 times the measured one, within our bar of 30 times, but its activation energy was 44% (0.21 eV) too high, which misses our bar of 25%. In amorphous InGaZnO₄, HSE06's diffusivity (a geometric mean of eight cells) was off from four measured ones by a factor of 12 (from the logarithms' root mean square), within the bar of 30, being about 12 times too low at 100 °C and 19 times too high at 400. Its activation energy was 54% (0.44 eV) over the slope through those four, which misses the bar of 25%, and the other methods' were 46 to 68% over. The search was widened after the first comparison, in which HSE06 had a factor of 14 and 61%. The four are from one study, by way of a later paper's figure, of films rich in H whose ratio we took to be 1:1:1, and don't lie on one line: deuterium's slope up to 200 °C is 0.89 eV, and H's from 300 °C is 1.29. In crystalline ZnO, where we set no bar as measured slopes disagree, HSE06's diffusivity at 300 °C was about 85 times two measured ones, which traps may lower. Models of films' anneals and transistors' drift that were built on like calculations have missed their tests against measurements.", "cell": {"atoms": "In20 Ga10 Sn10 Zn20 O85", "side_Å": 12.06, "film's_density_g/cm³": 6.36}, "site": "cell 2, site 144, an O that was chosen at random, apart from its cell's others", "charges": [{"charge": "+1", "start": {"hydrogen_is": "a hydroxyl", "hydrogen": [{"nearest_O_Å": 0.974, "next_O_Å": 2.21, "between_those_O_Å": 2.73, "nearest_O's_metals": "Sn at 2.14 Å (6 O), In at 2.26 Å (6 O), Zn at 2.48 Å (5 O)", "Bader_charge_e": 0.59}]}, "search": "16 relaxations at neighbouring places, 27 NEBs and 34 saddles", "hops": [{"hop": "the proton moves to another O", "saddles_on_the_way": 2, "at_the_highest": "a rearrangement on the way", "H_moves_Å": [3.37], "film's_change": {"furthest_move": "Zn by 2.21 Å", "move_over_0.5_Å": "1 Zn", "bonds_broken": "3 Zn–O", "bonds_made": "1 In–O and 4 Zn–O"}, "saddle": {"its_unstable_mode_moves_most": "H", "hydrogen": [{"nearest_O_Å": 0.98, "next_O_Å": 1.65, "between_those_O_Å": 2.6, "nearest_O's_metals": "Zn at 2.04 Å (4 O), In at 2.16 Å (5 O)", "Bader_charge_e": 0.58}], "atoms_within_3.5_Å_of_the_moving_H_xyz": "H 0.00 0.00 0.00; O 0.24 0.04 -0.95; O -0.23 -0.52 1.55; Zn -1.83 -0.96 0.56; Zn 1.21 -1.74 -0.73; In 1.85 1.43 -0.56; O -1.81 1.62 0.65; Sn -0.50 1.36 2.29; O 1.14 2.21 1.26; O -1.36 -2.40 -0.73; O 2.75 -0.47 -0.83; Ga -1.15 2.85 -0.59; O 0.48 2.78 -1.57", "imaginary_wavenumber_cm⁻¹": 78}, "end": {"hydrogen_is": "a hydroxyl", "hydrogen": [{"nearest_O_Å": 0.962, "next_O_Å": 2.47, "between_those_O_Å": 2.75, "nearest_O's_metals": "Zn at 2.09 Å (6 O), Zn at 2.09 Å (5 O), In at 2.18 Å (5 O)", "Bader_charge_e": 0.56}]}, "end_over_the_start_eV": {"r²SCAN": -0.18, "HSE06": -0.19, "DD-PBE0": -0.19, "HISS": -0.22, "HSE06, relaxed": -0.19}, "barrier_eV": {"r²SCAN": 0.42, "HSE06": 0.39, "DD-PBE0": 0.39, "HISS": 0.35, "HSE06, relaxed": 0.4}, "barrier's_range_across_methods": {"eV": 0.07, "percent_of_their_mean": 18}, "zero-point_change_eV": 0.01, "rates": {"100 °C": {"prefactor_THz": 8.1, "log10_of_the_rate_per_second": {"r²SCAN": 7.2, "HSE06": 7.6, "DD-PBE0": 7.6, "HISS": 8.2, "HSE06, relaxed": 7.5}, "range_in_decades": 1.0, "H's_rate_over_D's": 1.1}, "250 °C": {"prefactor_THz": 8.6, "log10_of_the_rate_per_second": {"r²SCAN": 8.9, "HSE06": 9.1, "DD-PBE0": 9.2, "HISS": 9.5, "HSE06, relaxed": 9.1}, "range_in_decades": 0.7, "H's_rate_over_D's": 1.1}, "400 °C": {"prefactor_THz": 8.7, "log10_of_the_rate_per_second": {"r²SCAN": 9.8, "HSE06": 10.0, "DD-PBE0": 10.0, "HISS": 10.3, "HSE06, relaxed": 9.9}, "range_in_decades": 0.5, "H's_rate_over_D's": 1.0}}}, {"hop": "the proton moves to another O", "saddles_on_the_way": 1, "H_moves_Å": [1.29], "film's_change": {"furthest_move": "Zn by 0.74 Å", "move_over_0.5_Å": "1 Zn", "bonds_broken": "1 Zn–O", "bonds_made": "1 Zn–O"}, "saddle": {"its_unstable_mode_moves_most": "H", "hydrogen": [{"nearest_O_Å": 1.178, "next_O_Å": 1.3, "between_those_O_Å": 2.4, "nearest_O's_metals": "In at 2.16 Å (6 O), In at 2.17 Å (5 O), In at 2.19 Å (5 O)", "Bader_charge_e": 0.61}], "atoms_within_3.5_Å_of_the_moving_H_xyz": "H 0.00 0.00 0.00; O -0.12 -1.01 0.60; O 0.71 1.04 -0.34; In 1.43 0.08 1.64; Zn -0.35 1.40 -2.23; In 0.62 -2.57 -0.75; O -0.54 -0.45 -2.71; O -1.45 2.36 1.05; In -1.83 -1.48 1.86; Sn 0.43 2.97 0.41; Zn 2.11 -0.02 -2.33; O -0.18 0.54 3.18; O 2.55 -1.63 -1.15; O -1.46 -2.66 -1.22; O 1.64 2.25 2.01", "imaginary_wavenumber_cm⁻¹": 1006}, "end": {"hydrogen_is": "a hydroxyl", "hydrogen": [{"nearest_O_Å": 0.977, "next_O_Å": 2.14, "between_those_O_Å": 2.72, "nearest_O's_metals": "In at 2.19 Å (6 O), In at 2.22 Å (5 O), In at 2.29 Å (5 O)", "Bader_charge_e": 0.6}]}, "end_over_the_start_eV": {"r²SCAN": 0.34, "HSE06": 0.33, "DD-PBE0": 0.33, "HISS": 0.3, "HSE06, relaxed": 0.33}, "barrier_eV": {"r²SCAN": 0.58, "HSE06": 0.58, "DD-PBE0": 0.59, "HISS": 0.64, "HSE06, relaxed": 0.58}, "barrier's_range_across_methods": {"eV": 0.06, "percent_of_their_mean": 10}, "zero-point_change_eV": -0.12, "rates": {"100 °C": {"prefactor_THz": 730.0, "log10_of_the_rate_per_second": {"r²SCAN": 7.0, "HSE06": 7.0, "DD-PBE0": 6.8, "HISS": 6.2, "HSE06, relaxed": 7.0}, "range_in_decades": 0.8, "H's_rate_over_D's": 4.8}, "250 °C": {"prefactor_THz": 210.0, "log10_of_the_rate_per_second": {"r²SCAN": 8.7, "HSE06": 8.7, "DD-PBE0": 8.6, "HISS": 8.2, "HSE06, relaxed": 8.7}, "range_in_decades": 0.6, "H's_rate_over_D's": 3.1}, "400 °C": {"prefactor_THz": 110.0, "log10_of_the_rate_per_second": {"r²SCAN": 9.7, "HSE06": 9.7, "DD-PBE0": 9.6, "HISS": 9.3, "HSE06, relaxed": 9.7}, "range_in_decades": 0.5, "H's_rate_over_D's": 2.4}}}, {"hop": "the proton moves to another O", "saddles_on_the_way": 1, "H_moves_Å": [1.81], "film's_change": {"furthest_move": "Zn by 0.80 Å", "move_over_0.5_Å": "1 Zn", "bonds_broken": "1 Zn–O", "bonds_made": "1 Zn–O"}, "saddle": {"its_unstable_mode_moves_most": "H", "hydrogen": [{"nearest_O_Å": 1.236, "next_O_Å": 1.24, "between_those_O_Å": 2.39, "nearest_O's_metals": "Sn at 2.08 Å (6 O), Zn at 2.14 Å (4 O), In at 2.22 Å (6 O)", "Bader_charge_e": 0.59}], "atoms_within_3.5_Å_of_the_moving_H_xyz": "H 0.00 0.00 0.00; O 1.10 -0.21 -0.52; O -0.75 0.78 0.60; Sn 1.24 1.78 0.05; O -0.07 1.90 -1.67; Zn 0.36 0.02 -2.52; In 2.01 -1.31 1.18; Ga -1.93 1.88 -0.52; O 0.72 -2.80 0.54; O 0.52 -0.81 2.82; O 2.37 0.92 1.62; In -1.41 0.33 2.71; O -2.42 -0.98 -2.03; In -1.11 -2.92 1.56", "imaginary_wavenumber_cm⁻¹": 1163}, "end": {"hydrogen_is": "a hydroxyl", "hydrogen": [{"nearest_O_Å": 0.973, "next_O_Å": 2.24, "between_those_O_Å": 2.79, "nearest_O's_metals": "Ga at 2.05 Å (5 O), In at 2.34 Å (6 O), Sn at 2.35 Å (6 O)", "Bader_charge_e": 0.58}]}, "end_over_the_start_eV": {"r²SCAN": 0.37, "HSE06": 0.29, "DD-PBE0": 0.28, "HISS": 0.16, "HSE06, relaxed": 0.28}, "barrier_eV": {"r²SCAN": 0.81, "HSE06": 0.74, "DD-PBE0": 0.75, "HISS": 0.72, "HSE06, relaxed": 0.73}, "barrier's_range_across_methods": {"eV": 0.09, "percent_of_their_mean": 12}, "zero-point_change_eV": -0.07, "rates": {"100 °C": {"prefactor_THz": 130.0, "log10_of_the_rate_per_second": {"r²SCAN": 3.2, "HSE06": 4.1, "DD-PBE0": 4.0, "HISS": 4.4, "HSE06, relaxed": 4.2}, "range_in_decades": 1.2, "H's_rate_over_D's": 6.0}, "250 °C": {"prefactor_THz": 36.0, "log10_of_the_rate_per_second": {"r²SCAN": 5.8, "HSE06": 6.4, "DD-PBE0": 6.4, "HISS": 6.6, "HSE06, relaxed": 6.5}, "range_in_decades": 0.9, "H's_rate_over_D's": 3.3}, "400 °C": {"prefactor_THz": 20.0, "log10_of_the_rate_per_second": {"r²SCAN": 7.2, "HSE06": 7.7, "DD-PBE0": 7.7, "HISS": 7.9, "HSE06, relaxed": 7.8}, "range_in_decades": 0.7, "H's_rate_over_D's": 2.5}}}]}, {"charge": "−1", "start": {"hydrogen_is": "H on metal", "hydrogen": [{"nearest_O_Å": 2.361, "its_metals": "In at 1.87 Å (4 O), In at 2.16 Å (6 O)", "Bader_charge_e": -0.46}]}, "search": "22 relaxations at neighbouring places, 13 NEBs and 19 saddles", "ionising": "It can give electrons to the conduction band, as it becomes a hydroxyl. In r²SCAN the lowest such way found has its top 0.78 eV over the start. That is only an upper bound, and has no rate, since the band lies well over its true edge at this k-point. That way is lower than any hop that was found at this charge, so in r²SCAN it would probably ionise first.", "hops": [{"hop": "H moves among the metals", "saddles_on_the_way": 1, "H_moves_Å": [2.77], "film's_change": {"furthest_move": "O by 0.54 Å", "move_over_0.5_Å": "1 O", "bonds_broken": "1 Zn–O", "bonds_made": "1 Zn–O"}, "saddle": {"its_unstable_mode_moves_most": "H", "hydrogen": [{"nearest_O_Å": 2.244, "its_metals": "In at 1.92 Å (5 O), Ga at 2.00 Å (5 O)", "Bader_charge_e": -0.46}], "atoms_within_3.5_Å_of_the_moving_H_xyz": "H 0.00 0.00 0.00; In -1.75 -0.80 -0.07; Ga -0.19 1.98 -0.16; O 1.12 1.56 1.16; O -0.95 -0.96 -1.98; O -1.97 1.41 0.39; O -1.02 -2.71 0.49; O 1.69 2.02 -1.42; In 0.37 0.56 2.92; Zn 2.21 0.13 -2.13; O -0.58 -1.34 2.86; In 0.65 -2.67 1.71; O 3.31 0.06 -0.43", "imaginary_wavenumber_cm⁻¹": 368}, "end": {"hydrogen_is": "H on metal", "hydrogen": [{"nearest_O_Å": 2.213, "its_metals": "Ga at 1.64 Å (4 O), Zn at 1.94 Å (4 O)", "Bader_charge_e": -0.42}]}, "end_over_the_start_eV": {"r²SCAN": 0.46, "HSE06": 0.49, "DD-PBE0": 0.48, "HISS": 0.44, "HSE06, relaxed": 0.51}, "barrier_eV": {"r²SCAN": 0.92, "HSE06": 0.91, "DD-PBE0": 0.91, "HISS": 0.89, "HSE06, relaxed": 0.93}, "barrier's_range_across_methods": {"eV": 0.04, "percent_of_their_mean": 4}, "zero-point_change_eV": -0.01, "rates": {"100 °C": {"prefactor_THz": 1.8, "log10_of_the_rate_per_second": {"r²SCAN": -0.2, "HSE06": 0.0, "DD-PBE0": 0.0, "HISS": 0.2, "HSE06, relaxed": -0.3}, "range_in_decades": 0.5, "H's_rate_over_D's": 1.4}, "250 °C": {"prefactor_THz": 1.7, "log10_of_the_rate_per_second": {"r²SCAN": 3.3, "HSE06": 3.5, "DD-PBE0": 3.5, "HISS": 3.6, "HSE06, relaxed": 3.3}, "range_in_decades": 0.4, "H's_rate_over_D's": 1.3}, "400 °C": {"prefactor_THz": 1.6, "log10_of_the_rate_per_second": {"r²SCAN": 5.3, "HSE06": 5.4, "DD-PBE0": 5.4, "HISS": 5.5, "HSE06, relaxed": 5.3}, "range_in_decades": 0.3, "H's_rate_over_D's": 1.3}}}, {"hop": "H moves among the metals", "saddles_on_the_way": 1, "H_moves_Å": [4.12], "film's_change": {"furthest_move": "O by 0.59 Å", "move_over_0.5_Å": "1 O", "bonds_broken": "1 Ga–O", "bonds_made": "1 Zn–O"}, "saddle": {"its_unstable_mode_moves_most": "H", "hydrogen": [{"nearest_O_Å": 2.381, "its_metals": "Zn at 1.68 Å (4 O), In at 2.33 Å (5 O)", "Bader_charge_e": -0.42}], "atoms_within_3.5_Å_of_the_moving_H_xyz": "H 0.00 0.00 0.00; Zn 0.36 1.28 -1.02; In 1.08 -2.06 0.00; O 0.73 -1.26 1.89; O 1.66 1.66 0.55; O -0.24 0.01 -2.40; O -0.97 -2.29 -0.50; Sn -1.91 -0.98 -1.89; O -2.68 0.69 -0.98; In 1.89 0.46 2.28; In -1.24 -1.17 2.68; Zn 2.77 0.29 -1.63; O -2.87 -1.08 1.40; O 3.11 -1.28 -0.45; O -0.89 2.70 1.88", "imaginary_wavenumber_cm⁻¹": 391}, "end": {"hydrogen_is": "H on metal", "hydrogen": [{"nearest_O_Å": 2.32, "its_metals": "Zn at 1.63 Å (4 O), In at 1.95 Å (5 O), Zn at 2.17 Å (4 O)", "Bader_charge_e": -0.43}]}, "end_over_the_start_eV": {"r²SCAN": 0.49, "HSE06": 0.48, "DD-PBE0": 0.47, "HISS": 0.41, "HSE06, relaxed": 0.49}, "barrier_eV": {"r²SCAN": 1.5, "HSE06": 1.51, "DD-PBE0": 1.52, "HISS": 1.49, "HSE06, relaxed": 1.53}, "barrier's_range_across_methods": {"eV": 0.05, "percent_of_their_mean": 3}, "zero-point_change_eV": 0.01, "rates": {"100 °C": {"prefactor_THz": 0.76, "log10_of_the_rate_per_second": {"HSE06": -8.6, "DD-PBE0": -8.6, "HISS": -8.2, "HSE06, relaxed": -8.8}, "range_in_decades": 0.6, "H's_rate_over_D's": 1.5}, "250 °C": {"prefactor_THz": 0.82, "log10_of_the_rate_per_second": {"HSE06": -2.7, "DD-PBE0": -2.7, "HISS": -2.4, "HSE06, relaxed": -2.9}, "range_in_decades": 0.5, "H's_rate_over_D's": 1.4}, "400 °C": {"prefactor_THz": 0.85, "log10_of_the_rate_per_second": {"HSE06": 0.6, "DD-PBE0": 0.6, "HISS": 0.8, "HSE06, relaxed": 0.4}, "range_in_decades": 0.4, "H's_rate_over_D's": 1.4}}, "notes": ["At the saddle, in r²SCAN, the highest filled level lies over the conduction edge or within 0.3 eV of it, so in a larger cell the band may take its electrons."]}]}], "note_on_the_runs": "A run of rough relaxations has up to four, with the time of all and the steps of the longest.", "run_times": ["rough r²SCAN relaxations of a search, in our DFT code, 10 runs (146 atoms): 128 to 891 s each on 4 vCPUs (AMD EPYC, Intel Xeon).", "rough r²SCAN bands, with their saddles and descents, in our DFT code, 40 runs (146 atoms): 289 to 5,821 s each on 4 vCPUs (AMD EPYC, Intel Xeon).", "r²SCAN saddle search and single point, in our DFT code, 6 runs (146 atoms): 192 to 506 s each on 8 vCPUs (AMD EPYC, Intel Xeon).", "single points in HSE06, DD-PBE0, HISS, with the search for lower states, in our DFT code, 10 runs (146 atoms): 36 to 86 s each on one H100.", "HSE06 saddle search and single point, in our DFT code, 5 runs (146 atoms): 26 to 28 s each on one H100.", "r²SCAN relaxation and single point, in our DFT code, 5 runs (146 atoms): 166 to 211 s each on 8 vCPUs (AMD EPYC).", "HSE06 relaxation and single point, in our DFT code, 5 runs (146 atoms): 21 to 22 s each on one H100.", "the whole cell's rough r²SCAN force constants, by finite differences, in our DFT code, 8 runs (146 atoms): 138 to 153 s each on one H100.", "single points in r²SCAN, HSE06, DD-PBE0, HISS, with the search for lower states, in our DFT code, 2 runs (146 atoms): 55 to 58 s each on one H100."]}